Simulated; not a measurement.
{"formula": "KGaGeO4", "space_group": "P31c", "property": "spin–orbit splittings at the band edges", "method": {"name": "r²SCAN with spin–orbit coupling", "program": "dft", "known_error": "In our tests on 11 semiconductors with no atom heavier than tellurium, r²SCAN's split-off energies were typically 5% under the measured ones (in Carrier and Wei, arXiv:cond-mat/0403409), while its gaps are usually too narrow, and its spin splittings have had only one test against measurement (Sakano et al., arXiv:1205.3005)."}, "notes": ["The bands, and so the gap, were made self-consistent with spin–orbit coupling, with no atom moved.", "The remaining notes are on the crystal's structure and ground state.", "The gap in r²SCAN is typically 20 to 30% too narrow, by our tests."], "values": {"r²SCAN_gap_without_the_coupling_eV": 3.93, "r²SCAN_gap_with_the_coupling_eV": 3.92, "valence_top_at": "Γ", "conduction_bottom_at": "Γ", "valence_spin_splitting_meV": 0, "valence_spin_splitting_coefficient_α_eV_Å": "under 0.05", "conduction_spin_splitting_meV": 0, "conduction_spin_splitting_coefficient_α_eV_Å": "under 0.05"}, "structure": {"cell": {"a": 5.271, "c": 9.188}, "sites": [["K", "2a", 0, 0, 0], ["Ga", "2b", "1/3", "2/3", 0.1914], ["Ge", "2b", "1/3", "2/3", 0.8048], ["O", "2b", "1/3", "2/3", 0.9934], ["O", "6c", 0.0111, 0.3571, 0.747]], "relaxed_in": "r²SCAN", "starting_structure": "a guess, made by putting other elements into another crystal's structure, and relaxing or resizing it with learned potentials"}, "ground_state": {"method": "r²SCAN", "program": "dft", "energy_above_hull_meV_per_atom": 0, "magnetic_order": "none"}, "notes_on_the_results": {"notes": ["Without the coupling, neither edge is a threefold level that lies clear of the other bands, so no split-off energy is given.", "Spins at the valence edge: the band's two branches lie within 1 meV of each other. Near Γ they have no splitting that is linear in k, or one with a coefficient under 0.05 eV Å. The fit gives about 0.007, which is too small to be resolved here.", "Spins at the conduction edge: the band's two branches lie within 1 meV of each other. Near Γ they have no splitting that is linear in k, or one with a coefficient under 0.05 eV Å."]}, "run_times": {"this_property": ["r²SCAN+SOC single point with band energies (14 atoms, 48 k-points, with a search for the band edges over many further k-points): 30 s on 16 vCPUs (Intel Xeon)."]}}